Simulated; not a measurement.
{"material": "amorphous SiO₂/largely crystalline HfO₂ with an oxide layer of 75% Tb and 25% Sc", "family": "dipole layers between amorphous silica and largely crystalline hafnia", "design": {"dopant": "Sc", "codopant": "Tb", "share": 75}, "added_cations_1e14_per_cm2": {"Sc": 1.81, "Tb": 5.44}, "method": "Learned potentials made this structure. NEP89 quenched the two films, and PET-MAD relaxed them, and then, with every mass set to 25 u, melted the middle of the stack at 5000 K, held it at 3200 K for 4.5 ps, cooled it to 1400 K in 9 ps and then to 100 K, and relaxed it. r²SCAN in our DFT code at 500 eV (PAW, Γ point, dipole correction) then relaxed it for up to 12 steps, towards 0.12 eV/Å. Atoms tagged 0 stayed where the potentials put them, and those tagged 2 moved as one body. The undoped stacks' and crystalline oxides' values were calculated beforehand in our DFT code, with the same PAW files. A threshold shift is the vacuum step of a blank, which is the same stack with a layer of HfO₂, less this stack's. The learned potential is poor for open 4f shells, so it melted Y in place of Tb, and only the DFT relaxation tells the two apart. There Tb is trivalent, with its 4f electrons held in the core, so their levels are left out of the gap.", "check_against_measurements": "This method missed its check: for six elements, differences between mean shifts were 0.32 V off, where 0.25 was allowed and predicting no change gives 0.44. That supports a large change's direction, and not its size. The other quantities are unchecked. Measured with Sc alone, in other stacks: −0.05 V for a whole film of its oxide, with fixed charge taken out (Adachi et al., ECS Transactions 11(4), 157, 2007). No measured shift was compared for Tb.", "limits": "There is no silicon channel, gate metal or fixed charge, and the layer was put at the interface by hand. The potentials have no explicit long-range electrostatics. PET-MAD's energies favour large dipoles more than r²SCAN's do, so it probably exaggerates differences between layers. The slab's free faces can set its gap. The melt's height is fixed by an assumed volume for each oxide, which the added thickness mostly repeats.", "note": "This is one small glass. Its step scatters from glass to glass by 0.6 to 1.2 V, depending on the layer, so only the mean of many is a prediction. A state's shares are as our DFT code divides it among the atoms, and another division would give other shares.", "caution": "Some of these results are doubtful; see the notes after them.", "zero_of_the_shifts": "The blank only adds HfO₂ to HfO₂, which should shift nothing, yet its vacuum step lies 0.26 ± 0.05 V from that of the stack with no layer, for an unknown cause. So the zero of these shifts is unsure by about that much, and those from the blank were mostly more negative than the measured ones. This layer's mean shift is negative from the blank and positive from the stack with no layer, so the calculation doesn't show which way it moves a threshold.", "threshold_shift_of_all_cells_V": {"mean": -0.254, "standard_error": 0.078, "cells": 127, "mean_from_the_stack_with_no_layer": 0.014}, "r2SCAN": {"vacuum_step_hafnia_less_silica_eV": -0.546, "slab_gap_eV": 3.806, "highest_filled_state_shares": {"Si": 0.0, "O": 0.95, "Hf": 0.03, "Tb": 0.02, "Sc": 0.0}, "lowest_empty_state_shares": {"Si": 0.04, "O": 0.32, "Hf": 0.01, "Tb": 0.04, "Sc": 0.59}, "threshold_shift_V": -0.702, "largest_force_left_eV_per_angstrom": 0.069, "dopants": {"Sc": {"effective_coordination_number": 5.15, "oxygen_bond_angstrom": 2.067, "share_of_its_oxygens_on_Si": 0.55, "share_of_its_oxygens_on_Hf": 0.45}, "Tb": {"effective_coordination_number": 5.34, "oxygen_bond_angstrom": 2.275, "share_of_its_oxygens_on_Si": 0.62, "share_of_its_oxygens_on_Hf": 0.59}}, "Si_O_Si_bridges": 39, "oxygens_on_one_Si": 18, "O_O_bonds": 0}, "structure_from_the_learned_potentials": {"cell_angstrom": [10.5, 10.5, 29.0], "elements": "Si O O O O O O Si O Si O O Si O Si Si O O O O O O O Si O Si Si Si O Si O O Si O Si O O O Si Si O O O O O O Si Si O O O O O O Si Si O O O O O Si Si O O O O Si O Si O Si Hf O O Hf O O Hf Hf Hf O O Hf O O Hf O O O O O O Hf Hf O O Hf O O O O O O O O Hf O O Hf O O Hf Hf O O Hf O O O O O O Hf O Hf O O O Hf O O O Hf Hf Hf Hf O O O O O Hf Hf Tb O O Tb Tb O Tb O Sc Sc O Tb O Tb O O O O O O", "tags": "11101010101011101001100101010110001111101001011000011100110100110100000121111222111222112121221211121112111222122122121122212111121221212121222211111111111111111111", "positions_angstrom": [[8.015, 2.804, 11.384], [2.51, 9.195, 11.95], [8.82, 3.86, 16.609], [4.388, 4.452, 6.14], [9.843, 5.416, 14.747], [7.135, 4.186, 6.073], [9.333, 2.605, 14.513], [8.097, 5.47, 6.449], [7.054, 3.598, 12.453], [2.338, 1.19, 5.885], [6.017, 1.396, 9.839], [5.652, 2.505, 7.518], [5.494, 8.188, 9.687], [5.743, 7.059, 10.785], [9.892, 3.912, 15.398], [0.326, 8.301, 8.51], [6.28, 8.089, 14.077], [5.387, 7.601, 8.118], [7.51, 8.94, 7.051], [1.695, 0.802, 13.403], [5.014, 5.548, 13.323], [2.685, 3.723, 7.853], [7.8, 0.941, 7.642], [0.331, 3.689, 10.482], [9.202, 10.196, 5.496], [6.45, 0.3, 10.93], [0.176, 9.542, 5.827], [1.63, 5.845, 11.876], [9.549, 5.746, 5.748], [4.472, 1.414, 15.007], [8.062, 5.882, 10.472], [5.148, 8.707, 5.856], [6.307, 1.23, 8.289], [0.181, 9.492, 7.442], [2.643, 8.344, 10.576], [3.761, 4.653, 15.248], [9.66, 7.778, 9.569], [2.534, 6.738, 10.853], [7.434, 4.864, 9.191], [5.132, 10.328, 6.112], [6.637, 9.384, 10.099], [1.743, 5.409, 5.912], [5.978, 4.854, 8.354], [1.523, 4.257, 11.485], [0.517, 6.892, 7.719], [3.146, 1.802, 9.844], [3.697, 5.944, 14.279], [0.481, 6.482, 6.145], [0.49, 7.967, 5.36], [2.345, 2.781, 5.427], [3.814, 0.568, 5.567], [4.032, 8.85, 9.928], [1.528, 8.754, 9.478], [10.36, 5.031, 9.691], [2.765, 4.144, 6.282], [6.256, 7.944, 6.787], [7.612, 3.41, 9.888], [3.793, 7.453, 14.904], [8.501, 5.274, 8.024], [7.814, 1.109, 11.544], [6.557, 0.323, 5.45], [7.849, 10.387, 6.38], [9.635, 7.038, 14.777], [0.087, 6.47, 11.732], [1.267, 0.123, 5.255], [0.817, 2.648, 9.375], [5.297, 0.058, 7.738], [2.272, 2.344, 8.598], [1.971, 1.234, 7.468], [5.749, 4.013, 6.964], [7.004, 6.656, 6.169], [9.682, 6.346, 10.344], [9.855, 2.157, 23.31], [4.4, 7.558, 19.723], [0.905, 3.338, 15.666], [0.56, 5.45, 19.584], [7.131, 7.677, 20.004], [3.458, 3.905, 23.736], [2.015, 7.404, 22.215], [4.606, 5.654, 23.302], [0.515, 1.347, 14.889], [9.854, 0.62, 19.784], [9.845, 0.785, 16.767], [9.854, 5.656, 23.318], [5.855, 5.655, 21.718], [5.897, 0.404, 23.684], [0.636, 2.129, 19.638], [1.391, 9.139, 18.003], [8.706, 7.407, 23.745], [7.112, 2.349, 18.091], [8.709, 0.413, 23.744], [1.919, 0.268, 19.974], [8.707, 3.904, 23.74], [4.604, 9.151, 23.308], [2.82, 0.305, 17.803], [0.605, 9.149, 21.733], [1.812, 3.906, 20.134], [5.429, 8.833, 15.765], [9.913, 3.653, 19.335], [0.648, 3.907, 23.683], [3.808, 8.926, 17.242], [6.944, 10.214, 15.546], [4.541, 3.615, 19.051], [3.133, 9.153, 21.921], [8.868, 7.62, 16.137], [4.564, 0.462, 18.918], [2.9, 7.393, 18.341], [8.385, 2.157, 21.921], [0.649, 0.406, 23.683], [7.271, 7.406, 22.211], [9.392, 8.856, 18.347], [3.457, 7.404, 23.735], [9.856, 9.155, 23.32], [5.371, 5.462, 19.445], [8.384, 9.158, 21.934], [3.129, 5.654, 21.919], [0.292, 9.436, 19.725], [0.612, 2.155, 21.727], [1.843, 2.062, 18.052], [1.62, 10.375, 15.91], [0.603, 5.659, 21.731], [3.136, 2.153, 21.926], [5.898, 3.911, 23.683], [5.835, 2.083, 19.554], [3.458, 0.402, 23.739], [5.707, 9.19, 19.543], [5.934, 2.206, 15.122], [3.686, 1.725, 16.385], [4.018, 2.184, 13.589], [7.272, 0.407, 22.216], [4.084, 5.849, 17.9], [8.383, 5.657, 21.93], [5.897, 7.401, 23.679], [7.997, 7.378, 18.155], [7.268, 3.907, 22.211], [10.297, 9.36, 16.521], [4.604, 2.154, 23.315], [1.558, 7.376, 20.016], [5.858, 2.161, 21.732], [6.894, 3.943, 20.126], [0.648, 7.406, 23.693], [5.858, 9.15, 21.726], [2.019, 3.904, 22.21], [2.021, 0.403, 22.212], [3.289, 0.899, 11.805], [2.319, 6.011, 13.335], [6.381, 8.612, 17.646], [2.945, 3.96, 17.249], [2.266, 9.087, 14.182], [9.625, 3.095, 11.434], [7.9, 1.672, 16.235], [4.312, 10.289, 14.788], [8.179, 4.163, 18.506], [5.432, 3.578, 13.729], [9.736, 10.211, 14.524], [7.838, 9.629, 13.715], [6.84, 0.317, 20.125], [6.776, 6.54, 12.522], [6.797, 5.674, 18.076], [1.574, 5.766, 17.897], [9.277, 6.046, 18.905], [0.543, 7.885, 14.994], [5.426, 0.152, 12.126], [8.737, 7.488, 13.482]]}, "structure_after_r2SCAN": {"cell_angstrom": [10.5, 10.5, 29.0], "elements": "Si O O O O O O Si O Si O O Si O Si Si O O O O O O O Si O Si Si Si O Si O O Si O Si O O O Si Si O O O O O O Si Si O O O O O O Si Si O O O O O Si Si O O O O Si O Si O Si Hf O O Hf O O Hf Hf Hf O O Hf O O Hf O O O O O O Hf Hf O O Hf O O O O O O O O Hf O O Hf O O Hf Hf O O Hf O O O O O O Hf O Hf O O O Hf O O O Hf Hf Hf Hf O O O O O Hf Hf Tb O O Tb Tb O Tb O Sc Sc O Tb O Tb O O O O O O", "tags": "11101010101011101001100101010110001111101001011000011100110100110100000121111222111222112121221211121112111222122122121122212111121221212121222211111111111111111111", "positions_angstrom": [[7.981, 2.817, 11.342], [2.494, 8.948, 11.876], [8.527, 3.717, 16.197], [4.388, 4.452, 6.14], [9.546, 5.242, 14.331], [7.135, 4.186, 6.073], [9.044, 2.433, 14.115], [8.097, 5.47, 6.449], [6.95, 3.631, 12.337], [2.338, 1.19, 5.885], [5.929, 1.391, 9.826], [5.652, 2.505, 7.518], [5.541, 8.206, 9.661], [5.801, 7.062, 10.72], [9.603, 3.735, 14.993], [0.326, 8.301, 8.51], [6.085, 7.807, 13.92], [5.387, 7.601, 8.118], [7.51, 8.94, 7.051], [1.47, 0.595, 13.064], [4.774, 5.41, 13.021], [2.685, 3.723, 7.853], [7.8, 0.941, 7.642], [0.292, 3.664, 10.406], [9.202, 10.196, 5.496], [6.491, 0.303, 10.859], [0.176, 9.542, 5.827], [1.604, 5.787, 11.702], [9.549, 5.746, 5.748], [4.19, 1.243, 14.721], [8.061, 5.831, 10.418], [5.148, 8.707, 5.856], [6.307, 1.23, 8.289], [0.181, 9.492, 7.442], [2.687, 8.195, 10.475], [3.615, 4.424, 14.926], [9.628, 7.787, 9.525], [2.575, 6.582, 10.652], [7.431, 4.836, 9.165], [5.132, 10.328, 6.112], [6.684, 9.411, 9.99], [1.743, 5.409, 5.912], [5.978, 4.854, 8.354], [1.503, 4.199, 11.382], [0.517, 6.892, 7.719], [3.149, 1.781, 9.811], [3.556, 5.79, 14.062], [0.481, 6.482, 6.145], [0.49, 7.967, 5.36], [2.345, 2.781, 5.427], [3.814, 0.568, 5.567], [4.066, 8.851, 9.925], [1.575, 8.704, 9.421], [10.352, 5.017, 9.613], [2.765, 4.144, 6.282], [6.256, 7.944, 6.787], [7.6, 3.366, 9.812], [3.635, 7.241, 14.779], [8.501, 5.274, 8.024], [7.824, 1.141, 11.423], [6.557, 0.323, 5.45], [7.849, 10.387, 6.38], [9.378, 6.864, 14.449], [0.107, 6.482, 11.603], [1.267, 0.123, 5.255], [0.787, 2.613, 9.315], [5.297, 0.058, 7.738], [2.272, 2.344, 8.598], [1.971, 1.234, 7.468], [5.749, 4.013, 6.964], [7.004, 6.656, 6.169], [9.659, 6.331, 10.266], [9.421, 1.973, 22.873], [3.985, 7.387, 19.326], [0.619, 3.177, 15.254], [0.17, 5.271, 19.154], [6.701, 7.445, 19.592], [3.023, 3.722, 23.3], [1.58, 7.221, 21.778], [4.171, 5.47, 22.866], [0.247, 1.161, 14.494], [9.438, 0.435, 19.393], [9.571, 0.642, 16.441], [9.419, 5.472, 22.882], [5.421, 5.471, 21.281], [5.463, 0.22, 23.248], [0.196, 1.952, 19.2], [0.991, 8.946, 17.608], [8.271, 7.224, 23.309], [6.756, 2.193, 17.675], [8.274, 0.229, 23.308], [1.505, 0.088, 19.545], [8.272, 3.721, 23.304], [4.17, 8.968, 22.872], [2.418, 0.138, 17.464], [0.17, 8.966, 21.297], [1.406, 3.72, 19.686], [5.155, 8.672, 15.474], [9.503, 3.484, 18.91], [0.214, 3.724, 23.246], [3.424, 8.789, 16.881], [6.668, 10.049, 15.235], [4.162, 3.441, 18.632], [2.698, 8.969, 21.484], [8.532, 7.41, 15.764], [4.174, 0.298, 18.547], [2.505, 7.22, 17.942], [7.95, 1.974, 21.484], [0.214, 0.222, 23.246], [6.836, 7.223, 21.775], [8.973, 8.7, 17.944], [3.023, 7.22, 23.299], [9.422, 8.972, 22.884], [4.999, 5.31, 19.021], [7.949, 8.975, 21.497], [2.695, 5.471, 21.483], [-0.13, 9.259, 19.312], [0.177, 1.971, 21.291], [1.44, 1.89, 17.643], [1.294, 10.228, 15.566], [0.169, 5.475, 21.295], [2.702, 1.97, 21.49], [5.464, 3.727, 23.247], [5.461, 1.916, 19.126], [3.023, 0.219, 23.303], [5.284, 9.027, 19.153], [5.632, 2.044, 14.85], [3.353, 1.543, 16.057], [3.774, 2.025, 13.299], [6.837, 0.224, 21.78], [3.693, 5.681, 17.513], [7.948, 5.474, 21.494], [5.463, 7.217, 23.242], [7.617, 7.189, 17.764], [6.834, 3.724, 21.775], [9.93, 9.211, 16.16], [4.17, 1.971, 22.879], [1.153, 7.188, 19.595], [5.424, 1.977, 21.296], [6.493, 3.785, 19.688], [0.213, 7.223, 23.256], [5.424, 8.967, 21.29], [1.585, 3.72, 21.774], [1.586, 0.22, 21.776], [3.228, 0.63, 11.653], [2.164, 6.011, 13.194], [6.021, 8.451, 17.301], [2.576, 3.763, 16.914], [2.057, 8.832, 14.023], [9.586, 3.131, 11.377], [7.635, 1.502, 15.851], [4.047, 10.13, 14.443], [7.784, 4.001, 18.071], [5.136, 3.455, 13.522], [9.422, 10.071, 14.19], [7.504, 9.419, 13.382], [6.445, 0.136, 19.694], [6.716, 6.226, 12.414], [6.402, 5.505, 17.61], [1.179, 5.598, 17.468], [8.879, 5.876, 18.52], [0.261, 7.702, 14.731], [5.569, 0.004, 12.111], [8.555, 7.354, 13.128]]}, "notes_on_the_results": {"known_limit": "Where our DFT code holds a lanthanide's 4f shell in the core, it uses pslibrary's PAW files with an added f projector. That projector was set by agreement with VASP, so a repeat in VASP isn't wholly independent. "}, "run_times": ["melt and quench of 2 cells with the learned potential PET-MAD, 64 runs (164 atoms): 1,965 to 4,419 s each on 4 vCPUs (AMD EPYC, Intel Xeon).", "r²SCAN relaxation in our DFT code, 128 runs (164 atoms): 109 to 863 s each on 16 vCPUs (AMD EPYC, Intel Xeon).", "HSE06 single point in our DFT code, 4 runs (164 atoms): 542 to 845 s each on 16 vCPUs (AMD EPYC, Intel Xeon)."]}